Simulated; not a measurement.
{"formula": "CuSeO4", "space_group": "Pnma", "property": "magnetic ordering temperature, exchange couplings and magnons", "method": {"name": "r²SCAN fit to collinear orders' energies, with a classical Monte Carlo", "program": "The DFT code and UppASD 6.0.2", "known_error": "Our tests had too few crystals with such spins to give its error."}, "notes": ["The couplings are from the energies of collinear orders, with the relaxed crystal held. 15 runs were made, in cells of up to 48 atoms. The k-meshes have 16 to 36 points.", "This fit gave KCuF₃ five times its measured temperature, so with spins on Cu its temperatures may be far too high.", "The Curie–Weiss temperature is much rougher than an ordering temperature, and can have the wrong sign where couplings compete.", "A coupling's neighbours are the number of such pairs that an atom of its first site has, on average.", "With the same couplings, quantum spins S would have mean-field and Curie–Weiss temperatures (S + 1)/S times as large as these classical ones.", "The remaining notes are on the crystal's structure and ground state.", "r²SCAN can choose the wrong magnetic order, or give one to a crystal that really has none."], "caution": "Some of these results are doubtful; see the notes after them.", "structure": {"cell": {"a": 8.811, "b": 6.752, "c": 5.002}, "sites": [["Cu", "4a", 0, 0, 0], ["Se", "4c", 0.1848, 0.25, 0.4473], ["O", "4c", 0.1267, 0.25, 0.7553], ["O", "4c", 0.3773, 0.25, 0.4209], ["O", "8d", 0.1323, 0.0444, 0.2959]], "relaxed_in": "r²SCAN", "starting_structure": "a calculated one from the Materials Project"}, "values": {"neel_temperature_K": 34, "mean_field_temperature_K": 55, "curie_weiss_temperature_K": -49, "model_keeps_the_order": true, "magnon_bandwidth_meV": 30, "fastest_magnon_speed_km_per_s": 16, "mean_spins_with_what_they_induce_μB": {"Cu": 1.0}, "chief_couplings": [{"pair": "Cu–Cu", "distance_Å": 3.38, "neighbours": 2, "spins": "opposed", "J_meV": -3.41}, {"pair": "Cu–Cu", "distance_Å": 5.07, "neighbours": 4, "spins": "parallel", "J_meV": 0.22}, {"pair": "Cu–Cu", "distance_Å": 6.03, "neighbours": 4, "spins": "opposed", "J_meV": 0.68}, {"pair": "Cu–Cu", "distance_Å": 6.09, "neighbours": 4, "spins": "opposed", "J_meV": -2.34}]}, "measured": ["The measured magnetic order is antiferromagnetic, in a collinear A-type pattern, at 7.2 K, by neutron diffraction, on a powder (Scharenberg and Will, Le Journal de Physique Colloques, 1971).", "The measured Néel temperature is 34 K, on a powder (Scharenberg and Will, Le Journal de Physique Colloques, 1971).", "A real order can be non-collinear, or repeat over a longer distance than any of the few arrangements that are calculated.", "Measured: Néel temperature 34 K."], "ground_state": {"method": "r²SCAN", "program": "dft", "energy_above_hull_meV_per_atom": 0, "magnetic_order": "antiferromagnetic"}, "notes_on_the_results": {"notes": ["Some of its fitted couplings may be false, so none of these values can be relied on.", "They are fitted to E = −Σ J e·e over pairs of unit vectors, so a positive J favours parallel spins. There are 7 couplings, out to 6.8 Å, which take in those of longer bonds. Of the couplings, 3 are too small to tell from none, and taken as none. The fit misses the energies by 0.09 meV per spin, where those energies span 14 meV per spin.", "All of one atom's couplings add up to: Cu +14.3 meV. In such a sum each counts as positive where it favours this order. In the model, parallel spins lie 13 meV per spin above this order, with the structure held.", "Cooled in UppASD, the model ends in a spiral or canted state, 0.01 meV per spin below this order. That gain is only 0.1% of the cooled state's energy. In that state the Cu–Cu pairs at 6.03 Å that are opposed in this order have a mean cosine of −0.77, and the Cu–Cu pairs at 6.09 Å that are opposed in this order have a mean cosine of −0.94. That is so near to this order that it counts as the same.", "The magnons are from linear spin-wave theory without anisotropy. The long waves' speed in the slowest direction couldn't be settled.", "The fit has strong couplings of opposite signs at about 6.0 Å. They may stand in for a longer bond that it lacks, in which case its ordering temperature and magnons may be far off.", "The remaining notes are on the crystal's structure and ground state.", "Without a U, the gap in r²SCAN of a compound with moments on an open d shell can be several times too narrow."]}, "run_times": {"this_property": ["r²SCAN single point, 4 runs (24 atoms, 36 k-points, spin-polarised): 21 to 27 s each on 4 vCPUs (AMD EPYC), summing to 95 s.", "r²SCAN single point, 11 runs (48 atoms, 16 k-points, spin-polarised): 11 to 19 s each on 16 vCPUs, summing to 2.8 min.", "UppASD, classical Heisenberg Monte Carlo temperature scan with the model's ground state and spin waves (4 spins and 28 couplings per cell, supercells of some thousands of spins): 49 s on 16 vCPUs (AMD EPYC).", "Together these used 64 vCPU-minutes."]}}